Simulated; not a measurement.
{"formula": "ZnSnP14", "space_group": "Pnma", "property": "point defect", "of": {"defect": "P vacancy", "site": ["P", "8d", 0.1434, 0.0523, 0.1242]}, "method": {"name": "r²SCAN supercell at one k-point, searched from several starting structures in PBEsol, corrected for its size, and set against HSE06's band edges", "program": "VASP 6.6.1, with our DFT code for the band edges and the permittivity, and pydefect 0.10.1 for the correction", "known_error": "This sort of defect wasn't checked systematically, but donors' levels deeper than 0.1 eV were 0.4 eV from measured ones on average, and anion vacancies' 0.6 eV; formation energies were 0.5 eV off for Schottky and Frenkel pairs, nearly all in halides, and a like calculation of neutral oxygen vacancies was 0.8 eV off."}, "notes": ["Only the nearest neighbours are listed, so longer bonds may be left out.", "The remaining notes are on the crystal's structure and ground state.", "The gap in r²SCAN is typically 20 to 30% too narrow, by our tests."], "caution": "Some of these results are doubtful; see the notes after them.", "values": {"host_band_gap_eV": 1.89, "stable_charges": [1, -1], "further_charges_may_be_stable": true, "transition_levels": [{"charges": "+1/-1", "above_valence_band_eV": 1.01, "below_conduction_band_eV": 0.88}], "formation_energy_with_fermi_level_at_valence_band_top_eV": {"+1": 0.8, "0": 2.18, "-1": 2.82}, "formation_energy_with_fermi_level_in_mid_gap_eV": 1.74, "growth_for_these_energies": {"favours_the_defect": "most", "chemical_potentials_from_elements_at_0_K_eV": {"P": -0.03}, "in_equilibrium_with": ["solid SnP₂ (structure by analogy)", "solid ZnP₂ from the Materials Project"]}, "opposite_growth": {"chemical_potentials_from_elements_at_0_K_eV": {"P": 0.0}, "in_equilibrium_with": ["elemental P"], "adds_to_formation_energy_eV": 0.03}, "capture_of_a_carrier": {"charge_before": 0, "captures": "electron", "zero_phonon_line_eV": 1.25, "relaxation_energy_eV": 1.05, "mean_phonon_energy_meV": null, "huang_rhys_factor": null, "classical_barrier_to_nonradiative_capture_eV": null, "emission_peak_if_radiative_eV": null, "emission_width_at_300_K_eV": null}}, "structure": {"cell": {"a": 12.928, "b": 9.809, "c": 10.717}, "sites": [["Zn", "4c", 0.1728, 0.25, -0.0061], ["Sn", "4c", 0.3252, 0.25, 0.5936], ["P", "4c", 0.0262, 0.25, 0.8453], ["P", "4c", 0.0951, 0.25, 0.3946], ["P", "4c", 0.3168, 0.25, 0.8468], ["P", "4c", 0.4516, 0.25, 0.2228], ["P", "8d", 0.0239, 0.5776, 0.8521], ["P", "8d", 0.0573, 0.0825, 0.7135], ["P", "8d", 0.0874, 0.5773, 0.4101], ["P", "8d", 0.1434, 0.0523, 0.1242], ["P", "8d", 0.1869, 0.0785, 0.3204]], "relaxed_in": "r²SCAN", "starting_structure": "a calculated one from the Materials Project"}, "ground_state": {"method": "r²SCAN", "program": "our DFT code", "energy_above_hull_meV_per_atom": 0, "magnetic_order": "none"}, "notes_on_the_results": {"notes": ["Charges from +3 to −1 were calculated, in a supercell of 64 atoms whose images lie 9.8 Å apart. There, at one mean-value k-point, away from Γ, VASP relaxed 17 defect structures with PBEsol, and then, with r²SCAN, the best at each charge that the defect held. A relaxation stops, often at its first step in the second functional, once it is predicted to gain under 4 meV more in the first or 8 meV in the second, and that gain is counted. One that runs out of steps may have up to 50 meV left. The size correction (after Kumagai and Oba) uses a static permittivity of 9 to 29 by axis. Of three sites it is on the one that is lowest at a charge of +1, by 0.98 and 1.50 eV in PBEsol. Its other charges were started only there, and on another site its levels may differ. Of the nine sites that P has, only three were calculated.", "Aligned by the mean electrostatic potential, HSE06's valence-band top lies 0.26 eV below r²SCAN's, and its conduction-band bottom 0.18 eV above r²SCAN's, whose gap is 1.45 eV with the supercell's settings. These values leave out spin–orbit coupling, which hardly changes the ground state's gap. Unless it is said below, a deep level stays put while those edges move, so its depth changes by that edge's shift.", "The level (+1/−1) takes more than one electron at once (negative U), and there the charge 0 lies 0.37 eV higher.", "At a charge of +1, its 2 nearest P (at first 2.19 Å away) move about 0.3 Å inwards, and its nearest Zn (at first 2.42 Å away) moves about 0.5 Å outwards, and two P have formed a bond of 2.27 Å. At a charge of −1, one Zn atom nearby moves 1.8 Å towards the site, and then has 3 P at 2.35 to 2.49 Å.", "At a charge of 0 the defect can capture an electron from the conduction-band bottom, which frees 1.25 eV. The atoms then rearrange, by 17.9 amu^½ Å in mass-weighted distance, and give 1.05 eV to phonons, so the emission peaks at 0.19 eV. Of that relaxation, 0.11 eV is the correction for the cell's size, mostly for the ions' polarisation beyond it. The motion and its forces are only those within the cell. An atom moves by 1.5 Å or more, so that distance is too long if a like site lies nearer. By the forces that set off that motion, the phonons' mean energy is 12 meV, and so the Huang–Rhys factor is 86. That makes the band 0.27 eV wide at half its height in the cold, and 0.55 eV at 300 K. The two states' parabolas cross 0.01 eV up, which is the classical barrier to capture without light. Any error in HSE06's gap passes into these energies. This capture is at the level (0/−1), 0.64 eV above the valence-band top and 1.25 eV below the conduction-band bottom. That isn't among the levels above, since the state at a charge of 0 misses being stable by 0.37 eV where it comes nearest. In that state, with one unpaired electron and 59% of the atoms' spin on one Zn, two P and one Sn, its 2 nearest P (at first 2.19 Å away) move about 0.5 Å inwards, and its nearest Zn (at first 2.42 Å away) moves about 0.15 Å outwards, and two P have formed a bond of 2.22 Å. One pair of parabolas doesn't describe so long a move, so the phonons' energy, the Huang–Rhys factor and the barrier can't be trusted. By these energies so much of what the capture frees goes to phonons that it would hardly give light, so its peak and width are only for information. In our tests in GaN, this method's emission peaks were 0.15 to 0.9 eV too low.", "A separate search, for the crystal's doping limits, found this defect lower, with a formation energy at the valence-band top of 6.25 eV at a charge of −3, though perhaps on another site. So a stable charge or a level may be missing or wrong here."]}, "run_times": {"this_property": ["Our DFT code, r²SCAN single point (64 atoms, 8 k-points): 13 s on 16 vCPUs (AMD EPYC).", "Our DFT code, HSE06 single point with band energies (64 atoms, 4 k-points, bands at 1 k-point): 4.7 min on 32 vCPUs (AMD EPYC).", "Our DFT code, r²SCAN single point with band energies (64 atoms, 3×3×3 k-mesh, bands at 4 k-points): 23 s on 16 vCPUs (AMD EPYC).", "Our DFT code, r²SCAN DFPT Γ-point phonons, permittivity and Born charges with their ground state (64 atoms, 24 k-points, further k-points of its own for the field's response): 15 min on 16 vCPUs (AMD EPYC).", "Our DFT code, r²SCAN DFPT Γ-point phonons with their ground state (64 atoms, 72 k-points): 50 min on 16 vCPUs (AMD EPYC).", "pydefect, finite-size charge corrections, 18 runs: 2 to 3 s each on 4 vCPUs, summing to 38 s.", "Its runs, timed or not, include those on the perfect crystal, and any on an element, but not those behind its hull of competing phases."]}}